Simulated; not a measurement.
{"compound": "Re2(CO)10", "formula": "C10O10Re2", "g_per_mol": 652.5, "ligands_with_charges_guessed_from_their_bond_lengths": {"CO": "[C-]#[O+], bound by 1 C"}, "crystal": "The start is a measured structure (Churchill et al., 1981, Inorganic Chemistry 20 1609; COD 4344214). As it's used here, it's in C2/c and is made of molecules, with 2 C10O10Re2 in a primitive cell.", "method": "Plane-wave PAW DFT in VASP 6.6.1, at 520 eV, without spin–orbit coupling. rev-vdW-DF2 relaxed the crystal, with its cell and in its starting symmetry unless a mode at Γ proved clearly unstable, and the free molecule. r²SCAN-D4, r²SCAN+rVV10 and, in all but the dearest crystals, PBE0-D4 are single points on those structures. The compound is taken to stay this crystal and to evaporate whole: melting, other crystal forms, the loss of a ligand and decomposition weren't calculated, so a value doesn't show that it can be sublimed. Each molecule is in a cube that keeps it over 9 Å from its images, with a dipole correction. The crystal's k-mesh is 3×2×2 for its energies, in a primitive cell of 6.9×9.5×12.2 Å. PBE0's exact exchange is cut off at 7 Å in both phases. No other size of molecule was tried in the vapour. Every method shares rev-vdW-DF2's harmonic vibrations. The crystal has no thermal expansion or disorder, which overstates the entropy of sublimation and the pressure. The gas is ideal, with one conformer and any mirror image. Above its melting point the real pressure is the liquid's, which is lower. The vibrations come from finite differences, of 0.015 Å in the gas and 0.015 Å in the crystal, in a cell of 132 atoms at one k-point, with Phonopy and no dipole–dipole correction. Imaginary modes count as real, and none as under 8 cm⁻¹. By our own approximation, each group that can turn has a weak further spring, so that its entropy tends to a free rotor's and doesn't grow without limit.", "known_errors": ["In a check against measurements, rev-vdW-DF2 met our marks for enthalpies and temperatures, but missed our mark for changes between like compounds. They're mostly halides, carbonyls, cyclopentadienyls and β-diketonates, with no amide or alkoxide. Some vibrations, single points and gases' shapes were redone after its first scores.", "On 69 measured crystals the enthalpy's mean error was 13% in rev-vdW-DF2, 13% in r²SCAN-D4, 19% in r²SCAN+rVV10 and 11% in PBE0-D4, with biases of +8%, +3%, +17% and +3%. Part of that is the measurements', as two of one compound differ by 13% on average, in the 39 that have several. In rev-vdW-DF2 the change between 92 like pairs was off by 14 kJ/mol (81% of its mean size), with the right sign in 40 of the 53 changes of 10 kJ/mol or more.", "On 29, the kelvins at which a measured pressure is reached were off by 8%, 12%, 8% and 12%, in that order of methods, and the pressures by a mean 1.0, 1.6, 1.0 and 1.7 powers of ten. For the 16 metal-organics, hypothetical packings included, log10 of the calculated pressure over the measured one averaged +1.2, +1.9, +0.1 and +2.4, and 9 M(acac)3's entropies of sublimation were 12 to 20% too high, which r²SCAN+rVV10's high enthalpies offset.", "Hypothetical packings were off by 24% in 25 enthalpies and 15% in 6 temperatures, in rev-vdW-DF2. The worst temperature, ZrBr4's, was off by -44%.", "A second DFT program, our DFT code, repeated 44 early crystals' static energies on the same structures. It differed by a mean 1.5% in r²SCAN+rVV10, but was always lower in rev-vdW-DF2: by 4 to 7% for compounds with carbon, and by up to 18% for halides.", "In small crystals, 680 eV (six tested) or finer grids (five) moved the static energies by 0.6% at most. Another 3 Å on the least vacuum and the mesh's least repeat (eleven) moved them by up to 0.3%, or 2% in SbI3. A larger cell for the vibrations moved six crystals' entropies by up to 1.6%, and their lowest optical modes by up to 7%, but in 39 whose first cell had forces of over 0.04 eV/Å it moved the entropy by up to 6%, and in 17 of those a low mode by 10 to 58%. ", "For a random 30 early molecules of over 35 atoms, a longer search of the gas's shapes, from another seed, gained at most 0.6 kJ/mol (0.3% of the static energy). "], "spin": {"net_unpaired_electrons": "0", "about": "No other spin of the crystal's own molecule was calculated. The monomer's spin was chosen separately."}, "sublimation": [{"change": "Re2(CO)10, crystal → Re2(CO)10, gas", "static_energy_kJ_per_mol": {"rev-vdW-DF2": 90.3, "r²SCAN-D4": 97.1, "r²SCAN+rVV10": 107.0, "PBE0-D4": 101.9, "range": "16.7 kJ/mol, 17% of their mean size"}, "enthalpy_at_298_K_kJ_per_mol": {"rev-vdW-DF2": 85.6, "r²SCAN-D4": 92.4, "r²SCAN+rVV10": 102.3, "PBE0-D4": 97.2, "range": "16.7 kJ/mol, 18% of their mean size"}, "entropy_at_298_K_and_1_bar_J_per_mol_K": 227, "zero_point_change_kJ_per_mol": -3.7}, {"change": "1/2 Re2(CO)10, crystal → ReC5O5 (the monomer), gas", "static_energy_kJ_per_mol": {"rev-vdW-DF2": 158.0, "r²SCAN-D4": 158.8, "r²SCAN+rVV10": 167.0, "PBE0-D4": 171.2, "range": "13.2 kJ/mol, 8% of their mean size"}, "enthalpy_at_298_K_kJ_per_mol": {"rev-vdW-DF2": 152.0, "r²SCAN-D4": 152.8, "r²SCAN+rVV10": 161.0, "PBE0-D4": 165.2, "range": "13.2 kJ/mol, 8% of their mean size"}, "entropy_at_298_K_and_1_bar_J_per_mol_K": 210, "zero_point_change_kJ_per_mol": -4.8}], "vapour_pressure_over_the_crystal": {"°C": [-25, 25, 75], "log10_Pa": {"r²SCAN-D4": [-2.6, 0.7, 3.0], "r²SCAN+rVV10": [-4.7, -1.1, 1.5], "PBE0-D4": [-3.6, -0.2, 2.3]}, "K_at_which_it_is_133_Pa_(1_Torr)": {"rev-vdW-DF2": 303, "r²SCAN-D4": 328, "r²SCAN+rVV10": 363, "PBE0-D4": 345, "range": "60 K, 18% of their mean size"}, "share_of_the_molecules_there": {"Re2(CO)10": {"rev-vdW-DF2": 1.0, "r²SCAN-D4": 1.0, "r²SCAN+rVV10": 1.0, "PBE0-D4": 1.0}, "ReC5O5 (the monomer)": {"rev-vdW-DF2": 5.1e-13, "r²SCAN-D4": 3.2e-11, "r²SCAN+rVV10": 4.7e-10, "PBE0-D4": 6.8e-12}}}, "parts_of_the_first_static_energy_kJ_per_mol": {"parting_the_rigid_molecules_in_rev-vdW-DF2": 98.3, "their_relaxing_in_the_gas_in_rev-vdW-DF2": -8.0, "the_D4_term_of_r²SCAN-D4": 66.0, "the_D4_term_of_PBE0-D4": 116.9}, "in_rev-vdW-DF2": {"mean_bonds_Å": {"measured": {"Re–C": 1.974, "Re–Re": 3.042}, "relaxed_crystal": {"Re–C": 1.986, "Re–Re": 3.093}, "gas": {"Re–C": 1.987, "Re–Re": 3.084}}, "crystal": {"density_g_per_cm3": 3.035, "short_contacts_between_molecules_Å": {"O···C": 3.04, "C···C": 3.55, "O···O": 3.02, "Re···O": 4.03}, "lowest_optical_modes_at_Γ_cm-1": "19 22 25 34 35 39 49 56 63 67 67 70", "space_group": "C2/c", "hall_symbol": "-C 2yc", "cell_Å_and_degrees": [17.674, 6.929, 14.467, 90.0, 126.286, 90.0], "fractional_sites": "Re 0.4026 0.0077 0.2268; O 0.3471 0.4073 0.0978; O 0.3293 0.8325 0.9859; O 0.2191 0.9847 0.2092; O 0.4677 0.5925 0.3374; O 0.5217 0.2055 0.4704; C 0.3698 0.2638 0.1488; C 0.3541 0.8925 0.0745; C 0.2870 0.9940 0.2138; C 0.4435 0.7455 0.2985; C 0.4765 0.1335 0.3807"}, "gas": {"Re2(CO)10": {"search": "The learned potential OrbMol-v2 relaxed 40 shaken starts, with any groups turned, and no other isomer tried. DFT relaxed the shape that it has in the crystal's start, and the potential's lowest. They ended within 0.3 kJ/mol.", "ligand_atoms_at_bonding_distance": "Re has 5 C (×2)", "dipole_D": 0.0, "symmetry_within_0.3_Å": {"symmetry_number": 8}, "lowest_modes_cm-1": "39 49 49 51 51 62 62 76 76 80 80 86", "structure_Å": "Re -0.825 0.923 -0.919; Re 0.825 -0.923 0.919; O -2.586 -1.635 -1.485; O -2.555 1.520 1.653; O -2.486 2.779 -2.769; O 1.204 3.181 -0.055; O 1.172 0.026 -3.193; O 0.669 -3.004 -1.449; O 3.349 0.402 -0.437; O 0.713 1.458 2.989; O -1.966 -1.947 1.977; O 2.486 -2.779 2.769; C -1.946 -0.691 -1.284; C -1.926 1.307 0.704; C -1.864 2.083 -2.076; C 0.454 2.359 -0.378; C 0.435 0.361 -2.365; C 0.732 -2.247 -0.575; C 2.429 -0.090 0.066; C 0.760 0.579 2.236; C -0.937 -1.578 1.596; C 1.864 -2.083 2.076"}, "ReC5O5 (the monomer)": {"search": "The learned potential OrbMol-v2 relaxed 40 shaken starts, with its groups turned and its ligands swung about the metal. DFT relaxed the shape that it has in the crystal's start, and the potential's lowest. They ended within 0.3 kJ/mol.", "net_unpaired_electrons": 1, "ligand_atoms_at_bonding_distance": "Re has 5 C", "dipole_D_in_r²SCAN": 0.7, "symmetry_within_0.3_Å": {"symmetry_number": 4}, "lowest_modes_cm-1": "47 71 71 80 81 84 84 355 374 374 404 404", "structure_Å": "Re 0.023 -0.120 -0.027; O -2.025 -1.327 2.052; O 2.338 -0.504 2.087; O -0.540 2.835 0.632; O 2.195 0.435 -2.251; O -2.168 -0.388 -2.285; C -1.276 -0.873 1.293; C 1.487 -0.352 1.314; C -0.327 1.718 0.383; C 1.396 0.243 -1.433; C -1.367 -0.278 -1.455"}}}, "run_times": ["r²SCAN single point on a molecule, to choose its spin, in VASP, 3 runs (11 to 22 atoms): 100 to 239 s each on 16 vCPUs (AMD EPYC, Intel Xeon).", "rev-vdW-DF2 relaxation of a crystal and its cell in VASP (44 atoms): 3,513 s on 16 vCPUs (AMD EPYC).", "rev-vdW-DF2 force constants of a crystal by finite differences in VASP, 2 runs (132 atoms): 5,273 to 5,845 s each on 16 vCPUs (AMD EPYC).", "phonons and free energies from the force constants, in Phonopy (44 atoms): 3 s on 4 vCPUs (Intel Xeon).", "single points on a crystal, up to r²SCAN+rVV10, in VASP (44 atoms): 705 s on 16 vCPUs (AMD EPYC).", "single points on a crystal, up to PBE0, in VASP (44 atoms): 3,204 s on 32 vCPUs (AMD EPYC).", "rev-vdW-DF2 single point on a molecule in its crystal's shape, in VASP (22 atoms): 122 s on 16 vCPUs (Intel Xeon).", "a search of a molecule's shapes, with the learned potential OrbMol-v2, 3 runs (11 to 22 atoms): 30 to 65 s each on 8 vCPUs (AMD EPYC).", "rev-vdW-DF2 relaxation of a molecule in VASP, 4 runs (11 to 22 atoms): 452 to 1,747 s each on 16 vCPUs (AMD EPYC, Intel Xeon).", "rev-vdW-DF2 force constants of a molecule by finite differences in VASP, 2 runs (11 to 22 atoms): 1,134 to 1,515 s each on 16 vCPUs (AMD EPYC).", "single points on a molecule, up to r²SCAN+rVV10, in VASP, 2 runs (11 to 22 atoms): 531 to 1,798 s each on 16 vCPUs (Intel Xeon).", "single points on a molecule, up to PBE0, in VASP, 2 runs (11 to 22 atoms): 197 to 1,536 s each on 16 vCPUs (AMD EPYC, Intel Xeon)."]}